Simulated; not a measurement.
{"formula": "CsRbPuO3", "space_group": "C2/c", "property": "relaxed structure and formation energy", "method": {"name": "r²SCAN", "program": "dft", "known_error": "On compounds of Pa to Cm in our tests, with or without rVV10, it missed over 50 measured formation enthalpies by 0.07 to 0.08 eV per atom and 147 volumes by 2.2% on average."}, "notes": ["A learned potential took the relaxation's first steps, and DFT finished it. No distortion of lower symmetry was looked for, except any that an order of spins or orbitals brings, so the crystal may be unstable against one.", "The values with spin–orbit coupling rest on a further run, with no atom moved and the spins started along c. All the others leave it out. With Pa to Cm we haven't tested the coupling's effect on the formation energy against measurement, and it can differ much between functionals and between programs.", "The hull is built from a list of measured and predicted phases of these elements, in the same method. Most of those were relaxed by a learned potential and then loosely by DFT, which in a few left the potential's cell as it was.", "In our tests the cohesive energies of Th to Cm missed by up to 1 eV per atom.", "The density takes Pu's mass number as 244.", "A label such as O1 counts that element's sites, in the structure's order.", "The formation energy is relative to bcc Cs, bcc Rb, distorted δ-Pu (not its usual form, antiferromagnetic in r²SCAN, unlike the real metal) and O₂ molecules.", "Our list of phases has no other structure of this formula, so none was compared.", "A partly filled 5f shell has several states in r²SCAN, and a calculation can end in one that is up to 0.1 eV per atom above the lowest, with another gap and another ranking of the magnetic orders.", "The moments on plutonium are the spins alone, without the orbital moment, which opposes the spin and is usually as large or larger. The real moments on plutonium, and their order, may be quite different, or they may vanish.", "Plutonium has no stable isotope, so this crystal is radioactive.", "r²SCAN can choose the wrong magnetic order, or give one to a crystal that really has none."], "caution": "Some of these results are doubtful; see the notes after them.", "values": {"formation_energy_eV_per_atom": -2.383, "energy_above_hull_meV_per_atom": 67, "cohesive_energy_eV_per_atom": 4.58, "band_gap_eV": 1.08, "gap_is_direct": false, "least_direct_gap_eV": 1.1, "density_g_per_cm3": 5.83, "volume_Å3_per_atom": 24.24, "magnetic_order": "ferromagnetic", "kind_of_order_is_decided_in_this_method": false, "net_moment_μB_per_formula_unit": 4.0, "formation_energy_with_spin_orbit_eV_per_atom": -2.412, "band_gap_with_spin_orbit_eV": 1.01, "dimensions_of_bonding": 3, "is_polar": false, "nearest_neighbours_Å": {"Pu–O": 2.06, "Cs–O": 2.84, "Rb–O": 3.08}, "neighbours": {"Cs": "5 O (1 at 2.84, 2 at 2.97 and 2 at 3.07 Å)", "Rb": "6 O (2 at 3.08, 2 at 3.12 and 2 at 3.60 Å) [2 more O at 4.11 Å]", "Pu": "5 O (1 at 2.06, 2 at 2.18 and 2 at 2.24 Å) [distorted PuO₅ trigonal bipyramid]", "O1": "1 Pu at 2.06 Å, 1 Cs at 2.84 Å and 4 Rb (2 at 3.08 and 2 at 3.60 Å)", "O2": "2 Pu at 2.18 and 2.24 Å (103° apart), 2 Cs at 2.97 and 3.07 Å and 1 Rb at 3.12 Å"}, "shortest_distances_of_other_pairs_Å": {"Pu–Pu": 3.46, "Rb–Pu": 3.86, "Cs–Rb": 3.96, "Cs–Cs": 3.97}, "lowest_mixture_of_other_formulas": [{"formula": "Cs2PuO3", "space_group": "Cmc2_1", "share_of_atoms": 0.5, "formation_energy_eV_per_atom": -2.426, "structure_is_by_analogy": true}, {"formula": "Rb2PuO3", "space_group": "C2/m", "share_of_atoms": 0.5, "formation_energy_eV_per_atom": -2.475, "structure_is_by_analogy": true}], "energy_above_that_mixture_meV_per_atom": 67}, "structure": {"cell": {"a": 6.954, "b": 13.922, "c": 6.126, "beta": 101.19}, "sites": [["Cs", "4e", 0, 0.0905, 0.25], ["Rb", "4e", 0, 0.7261, 0.25], ["Pu", "4e", 0, 0.4421, 0.25], ["O", "4e", 0, 0.2943, 0.25], ["O", "8f", 0.1788, 0.461, 0.9859]], "relaxed_in": "r²SCAN", "before_relaxation": {"source": "a calculated one from the Alexandria database", "space_group": "C2/c", "cell": {"a": 7.04, "b": 14.014, "c": 6.137, "beta": 100.08}, "sites": [["Cs", "4e", 0, 0.0915, 0.25], ["Rb", "4e", 0, 0.7256, 0.25], ["Pu", "4e", 0, 0.4443, 0.25], ["O", "4e", 0, 0.2966, 0.25], ["O", "8f", 0.176, 0.4599, 0.9878]]}}, "notes_on_the_results": {"notes": ["Another state ties with parallel spins, which are shown by convention.", "Through its 5 O, Pu shares edges with 2 Pu. That count leaves out Cs and Rb.", "The magnetic order is undecided, since the lowest states are too close to rank with confidence.", "The band gap is indirect, from the zone-boundary point k = (0, 1, 0) to the zone-boundary point k = (0.5, 0.5, 0). Both edges of the gap belong to the majority spin. The least direct gap within one spin lies at the zone-boundary point k = (0.5, 0.5, 0). r²SCAN puts the filled 5f levels of plutonium too high and the empty ones too low, so the real gap may be much wider than r²SCAN's, as it was by 1.5 to 2 eV in our tests of three dioxides. Here k is in the reciprocal axes of the conventional cell."]}, "run_times": {"relaxation_and_ground_state": ["The learned potential PET-OMat, first guess at the structure, which DFT may not use (12 atoms): 8 s on 4 vCPUs (Intel Xeon).", "r²SCAN single point, 9 runs (spin-polarised): from 26 s (12 atoms, 24 k-points, light settings) to 57 s (12 atoms, 36 k-points) on 4 vCPUs (Intel Xeon), summing to 6.1 min.", "r²SCAN single point, 9 runs (spin-polarised): from 9 s (24 atoms, 12 k-points, light settings) to 1.8 min (24 atoms, 80 k-points) on 16 vCPUs, summing to 6.0 min.", "r²SCAN relaxation (12 atoms, 36 k-points, spin-polarised, 7 steps): 84 s on 16 vCPUs (Intel Xeon).", "r²SCAN single point with band energies, 2 runs (12 atoms, 160 k-points, spin-polarised): 64 s (bands at 80 k-points) and 81 s (bands at 29 k-points) on 16 vCPUs (Intel Xeon).", "r²SCAN single point with band energies (12 atoms, 24 k-points, bands at 17 k-points, spin-polarised): 68 s on 4 vCPUs (Intel Xeon).", "r²SCAN+SOC single point with band energies (12 atoms, 24 k-points, bands at 17 k-points): 2.3 min on 16 vCPUs (Intel Xeon).", "Together these used 3.7 vCPU-hours."]}}